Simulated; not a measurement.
{"formula": "Fe3B", "space_group": "Cmcm", "property": "plasma frequency and Fermi velocity", "method": {"name": "r²SCAN", "program": "The DFT code and BoltzTraP2 26.3.1", "known_error": "In our tests on 28 metals, its plasma frequencies missed the measured ones by 13% in the median and were mostly too high, most of all in the magnets Fe and FeSn, at 1.7 and 2.6 times the measured."}, "notes": ["BoltzTraP2 interpolated the bands from 452 irreducible k-points. The sums over the Fermi surface are at 300 K, without spin–orbit coupling. The plasma frequency is Drude's, unscreened. All electrons are taken to have one mean free path λ, which isn't calculated. Correlations that make electrons heavier are left out.", "These are the figures of the magnetic order that is given, and can change much with that order.", "The remaining notes are on the crystal's structure and ground state.", "r²SCAN puts the magnetic metals Cr, Fe and Co too low in energy beside many of their compounds, so one that has been made can seem unstable, most of all where that element is among its competing phases.", "r²SCAN can give a metal moments that are too large, or that the real one lacks, and can choose the wrong order."], "structure": {"cell": {"a": 2.93, "b": 8.169, "c": 6.637}, "sites": [["Fe", "4c", 0, 0.0528, 0.25], ["Fe", "8f", 0, 0.3553, 0.0571], ["B", "4c", 0, 0.7584, 0.25]], "relaxed_in": "r²SCAN", "starting_structure": "a calculated one from the Alexandria database"}, "values": {"plasma_frequency_eV": 4.95, "rms_fermi_velocity_1e5_m_per_s": 4.97, "resistivity_times_mean_free_path_1e-16_ohm_m2": 11.5, "lowest_plasma_frequency_eV": 4.88, "highest_plasma_frequency_eV": 5.06, "resistivity_times_mean_free_path_along_best_axis_1e-16_ohm_m2": 10.7, "resistivity_times_mean_free_path_along_worst_axis_1e-16_ohm_m2": 12.1, "spin_polarisation_of_current_percent": 65}, "ground_state": {"method": "r²SCAN", "program": "dft", "energy_above_hull_meV_per_atom": 15, "magnetic_order": "ferromagnetic"}, "notes_on_the_results": {"notes": ["The plasma frequency is 5.06 eV along b, 4.91 along a and 4.88 along c, with a root mean square of 4.95.", "The resistivity times λ is 10.7 × 10⁻¹⁶ Ω m² along b, 11.8 along a and 12.1 along c, with a harmonic mean of 11.5.", "The mean plasma frequency is 4.50 eV for the majority spin and 2.06 eV for the minority spin, which add in squares. In these sums the two spins have 0.16 and 0.22 states per eV and atom, with root-mean-square velocities of 6.94 and 2.73 × 10⁵ m/s. With one relaxation time, the current's spin polarisation is 65%, in favour of the majority spin."]}, "run_times": {"this_property": ["r²SCAN single point with band energies, 3 runs (8 atoms, 1,080 k-points, spin-polarised): from 18 s (bands at 171 k-points) to 22 s (bands at 320 k-points) on 16 vCPUs (AMD EPYC), summing to 58 s.", "BoltzTraP2, band interpolation and Boltzmann transport, 2 runs (8 atoms, 11 bands): 18 s (171 irreducible k-points) and 30 s (452 irreducible k-points) on 4 vCPUs (Intel Xeon).", "Together these used 19 vCPU-minutes."]}}